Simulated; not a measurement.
{"property": "capture of carriers at a defect's level", "host": "α-quartz SiO₂", "formula": "SiO2", "space_group": "P3_221", "defect": "an interstitial Fe", "symbol": "Fe_i", "level": "(+1/0)", "method": "Every value is calculated by DFT, and not measured, in our plane-wave PAW DFT code. Each is under its method's name: the screened hybrid HSE06; DD-r²SCAN, which is r²SCAN with a share of 1/ε∞ = 0.417 of unscreened exact exchange; the middle-range hybrid HISS; or plain r²SCAN, whose gap is too narrow. The cell has 144 sites, on r²SCAN's lattice, with one mean-value k-point and smooth cutoffs centred on 510 eV (HSE06 and HISS) and 540 eV (DD-r²SCAN and r²SCAN). Each charge's start came from a search of many sites, shapes and spins in r²SCAN and HSE06. HSE06 relaxed those starts. To find two states that a downhill path joins, one charge's structure is then given the other charge and relaxed. Each method relaxed both states at those spins, and followed each along the line through the minima, with closed shells kept unpolarised. Lower electronic states were searched for at both minima's structures, and not at the other points. The points take a looser SCF tolerance than the default, which moved a test's energy by under 0.2 meV. Where the carrier leaves its orbital on the defect, the difference of the two curves is extended as a straight line. Levels have Kumagai and Oba's correction (Phys. Rev. B 89, 195205), and count from that method's own band edges. The ions beyond the cell are added, as a second vibration that a point charge displaces, to the relaxation energies, Huang–Rhys factors, light, barriers and cross-sections. Cross-sections follow Alkauskas, Yan and Van de Walle (Phys. Rev. B 90, 075202), on each method's anharmonic curves. All take HSE06's electron–phonon coupling with the bands within 26 meV of the edge, uncorrected for the cell's charge, and a point charge's Sommerfeld factor at HSE06's harmonic mean mass. That analysis is by our own code. There is no spin–orbit coupling, dispersion term, vibrational entropy or narrowing of the gap by vibrations.", "lab_check": {"result": "This kind missed most of the marks that were set before it was compared with measurements. Only its levels passed. The figures are HSE06's, mostly for Si, Ge and GaN, and no gate oxide or silicon nitride was checked.", "levels": "Passed in HSE06 and DD-r²SCAN, and missed in the other two. 55 of 57 were found, and missed by 0.13 eV on average (10% of the gap), and by up to 0.67. DD-r²SCAN's missed by 0.13, HISS's by 0.18 and r²SCAN's by 0.28. Differences within a host missed by 0.14 eV, which is 90% of their mean size, though those over 0.2 eV had the right sign in 93% of pairs. The only three in oxides (Ga₂O₃ and ZnO) were all about 0.4 eV too shallow (34 to 71% of their depth). HSE06's gaps of GaN and AlN are 8% too narrow, and the other hybrids' 5 to 16% too wide. Oxides' gaps may be further off.", "relaxation_energies": "Missed. 20 were too large by 0.17 eV on average (53% of the measured mean), as an offset and not a factor, and the other hybrids' were larger still. In GaN about 0.07 eV of that comes from how the measured ones are defined. Changes within a host were good to 28%, and those over 0.1 eV had the right sign in 96% of pairs. Ten phonon energies were 37% too low, largely as they leave out the ions beyond the cell.", "light": "Missed. All 16 energies were too low, by 0.45 eV on average (17%; DD-r²SCAN's missed by 12% and HISS's by 11%) and by up to 1.3 in ZnO, though changes over 0.2 eV within a host all had the right sign. Ten widths in GaN were within 11% on average, but their order was unreliable.", "cross_sections": "Missed badly. 30 of 44 got a value. The 16 that release under three times their relaxation energy were off by a median factor of 10, and by up to 10⁵. The other 14 were off by a median factor of about 6,000, and by up to 10¹⁰ or more, nearly all too low, as were all 7 at attractive centres.", "barriers": "Missed. The cross-sections' own had a value for only 11, which missed by 0.02 eV on average, or as much as their size. Of the 16 classical barriers on the curves, 8 were under 0.1 eV, and the rest were 0.12 to 2.3 eV. So a high barrier or a small cross-section here doesn't show that the real capture is slow."}, "known_error": "A random sample, of 69 levels of 25 defects, was repeated in HSE06 in a cell about twice as large, at one k-point. In gaps over 2 eV the levels moved by 0.3% of the gap on average, the relaxation energies by 1.5% of their mean and the barriers by 5% of theirs. In narrower gaps those were 1.3%, 7% and 27%, the last mostly in a few cases. Cross-sections typically moved under twofold, but at worst by over 10⁵ (in Ge). By the later, fuller set of those repeats, about one in nine distances between the minima, and one in seven Huang–Rhys factors, moved by 10% or more. Searching 26 crossings in all coordinates changed their barriers by about 20% of their mean, and lowered 5 by over 0.1 eV. In a small cell, VASP's HSE06 repeated 172 sums of the two relaxation energies to 0.3% of their mean in the wider gaps, and to 0.5% in the narrower. In one more it ended in another electronic state, and was 55% higher. A barrier that rests on an extended curve is rough. Searching 47 defects again, with three times the random moves, found a state that was over 0.1 eV lower at 5 of their 154 stable charges (3%), all in oxides.", "definitions": "Q is the mass-weighted distance along the straight line from the higher charge's minimum (x = 0) to the lower's (x = 1). A charge's relaxation energy is its energy at the other's structure above its own minimum. Its phonon energy is from the cell's curvature along Q about that minimum, and its Huang–Rhys factor counts the phonons in its relaxation. A barrier on the curves is the least classical energy at which the two states meet, with the carrier at its band's edge. Tunnelling or a crossing off the line can make a real activation energy far lower, and a repulsive centre's field adds to it. Marcus's is (released − λ)²/4λ, for the mean relaxation energy λ, where the two are within twofold. A capture is inverted if it releases more than the final charge's relaxation energy. Light's energies are vertical ones, between the level and that band's edge. They're given where they lie in the gap and both charges keep the carrier on the defect, and don't show that it glows. A width is at half height, for a Gaussian. It takes one vibration along the line for all those in the cell, and so is narrower than they would give wherever soft and stiff ones both take part. A cross-section is for direct capture by many phonons alone, into one final structure, and is the coefficient over √(3kT/m), with the density-of-states mass. It leaves out capture through excited or hydrogen-like states, other vibrations, Auger capture and light, so a real one can be far larger. The carrier is taken to be in its band, though many oxides trap holes by themselves. A host's atom between the sites, with an empty site beside it, has sometimes just swung aside by about 1 Å, with its bonds whole. A small v is a vacancy.", "notes_with_values_in_HSE06_unless_they_name_another_method": ["Some of these results are doubtful; see the notes after them."], "band_gap_eV": {"HSE06": 7.82, "DD-r²SCAN": 10.58, "HISS": 8.97, "r²SCAN": 6.61}, "level_above_valence_band_eV": {"HSE06": 6.68, "DD-r²SCAN": 8.68, "HISS": 7.69, "r²SCAN": 5.64}, "distance_between_the_minima_u½Å": {"HSE06": 5.12, "DD-r²SCAN": 5.04, "HISS": 5.08, "r²SCAN": 5.19}, "longest_move_of_an_atom_Å": {"HSE06": 0.54, "DD-r²SCAN": 0.53, "HISS": 0.54, "r²SCAN": 0.55}, "part_of_each_relaxation_energy_from_ions_beyond_the_cell_eV": 0.33, "states": [{"charge": 1, "net_spin_μB": 3, "structure_in_HSE06": "One Fe lies between the sites, with 4 O at 2.11 Å and 2 Si at 2.72 to 2.73 Å.", "relaxation_energy_eV": {"HSE06": 2.78, "DD-r²SCAN": 2.95, "HISS": 3.02, "r²SCAN": 2.64}, "phonon_energy_meV": {"HSE06": 36, "DD-r²SCAN": 37, "HISS": 37, "r²SCAN": 36}, "Huang_Rhys_factor": {"HSE06": 71.0, "DD-r²SCAN": 73.0, "HISS": 75.0, "r²SCAN": 67.0}}, {"charge": 0, "net_spin_μB": 4, "structure_in_HSE06": "One Fe lies between the sites, with 4 O at 2.15 to 2.53 Å and 2 Si at 2.33 to 2.78 Å.", "relaxation_is_a_rough_one_from_an_extended_curve_in": "HSE06, HISS and r²SCAN", "relaxation_energy_eV": {"HSE06": 2.21, "DD-r²SCAN": 1.31, "HISS": 2.47, "r²SCAN": 2.05}, "phonon_energy_meV": {"HSE06": 30, "DD-r²SCAN": 30, "HISS": 30, "r²SCAN": 30}, "Huang_Rhys_factor": {"HSE06": 66.0, "DD-r²SCAN": 35.0, "HISS": 73.0, "r²SCAN": 60.0}}], "electron_capture": {"reaction": "Fe_i(+1) + e⁻ → Fe_i(0)", "centre": "attractive", "energy_released_eV": {"HSE06": 1.14, "DD-r²SCAN": 1.9, "HISS": 1.29, "r²SCAN": 0.97}, "barrier_rests_on_an_extended_curve_in": "HSE06, DD-r²SCAN, HISS and r²SCAN", "barrier_on_the_curves_eV": {"HSE06": "0.1 to 0.2, by where the extension begins", "DD-r²SCAN": 0.09, "HISS": "0.1 to 0.2, by where the extension begins", "r²SCAN": "0.1 to 0.2, by where the extension begins"}, "Marcus's_barrier_eV": {"HSE06": 0.18, "HISS": 0.19, "r²SCAN": 0.2}, "emitted_light_eV": {"DD-r²SCAN": 0.6}, "absorbed_light_that_frees_the_carrier_eV": {"HSE06": 3.93, "DD-r²SCAN": 4.85, "HISS": 4.31, "r²SCAN": 3.61}, "doubts_on_the_cross_section": "An attractive centre often captures much faster through its hydrogen-like states. A value over 8.7e-14 cm² passes what s-wave scattering allows at 300 K, so it only shows that the capture is very fast.", "direct_multiphonon_cross_section_at_300_K_cm²": {"DD-r²SCAN": 4.6e-12}, "in_HSE06": {"coupling_eV_per_u½Å": 0.15, "coupling_taken_at": "Fe_i(0)", "Sommerfeld_factor_at_300_K": 25.0}}, "hole_capture": {"reaction": "Fe_i(0) + h⁺ → Fe_i(+1)", "centre": "neutral", "energy_released_eV": {"HSE06": 6.68, "DD-r²SCAN": 8.68, "HISS": 7.69, "r²SCAN": 5.64}, "barrier_rests_on_an_extended_curve_in": "HSE06, DD-r²SCAN and HISS", "barrier_on_the_curves_eV": {"HSE06": "over 2.5", "DD-r²SCAN": "over 2.5", "HISS": "over 2.5"}, "Marcus's_barrier_eV": {"HSE06": 1.75, "HISS": 2.23, "r²SCAN": 1.15}, "emitted_light_eV": {"HSE06": 3.9, "DD-r²SCAN": 5.73, "HISS": 4.67, "r²SCAN": 3.0}, "its_width_at_0_K_eV": {"HSE06": 0.69, "DD-r²SCAN": 0.67, "HISS": 0.71, "r²SCAN": 0.67}, "absorbed_light_that_frees_the_carrier_eV": {"DD-r²SCAN": 9.99}, "direct_multiphonon_cross_section_at_300_K_cm²": {"HSE06": "under 1e-24", "DD-r²SCAN": "under 1e-24", "HISS": "under 1e-24", "r²SCAN": "under 1e-24"}, "in_HSE06": {"coupling_eV_per_u½Å": 0.0092, "coupling_taken_at": "Fe_i(0)", "Sommerfeld_factor_at_300_K": 1.0}}, "agreement_between_methods": {"the_level_lies": {"in the gap's upper half": "HSE06, DD-r²SCAN, HISS and r²SCAN"}, "the_electron's_capture_is": {"not inverted": "HSE06, HISS and r²SCAN", "inverted": "DD-r²SCAN"}, "the_hole's_capture_is": {"inverted": "HSE06, DD-r²SCAN, HISS and r²SCAN"}, "range_of_λ_among_the_hybrids_as_percent_of_its_mean": 25}, "atoms_in_HSE06": {"orbital_that_takes_the_carrier": "By Löwdin's projections at x = 0.6 and one k-point, which can make like atoms differ, it has 43% on Fe1 (mostly s), 16% on Si1 (mostly p), 10% on O1 (mostly p) and 9% on O2 (mostly p), and 2% on the half of the atoms that is furthest from the defect.", "columns": "atom | place at x = 0, in Å from the defect's middle | move to x = 1, in Å | moments at x = 0 and 1, in μB | Bader charges likewise", "nearest_atoms": ["Fe1 | 0.00 0.00 0.00 | -0.11 0.00 -0.01 | 2.85 3.22 | 0.85 0.49", "O1 | -1.68 -0.68 1.08 | -0.33 -0.09 0.40 | 0.03 0.14 | -1.67 -1.66", "O2 | -1.69 0.68 -1.08 | -0.31 0.10 -0.43 | 0.03 0.14 | -1.67 -1.66", "Si1 | -2.72 0.00 0.00 | 0.29 0.01 -0.02 | 0.01 0.20 | 3.35 2.91", "O3 | -3.60 1.12 0.71 | 0.19 0.06 -0.10 | 0.00 0.01 | -1.67 -1.67", "O4 | -2.06 2.50 -3.00 | 0.03 0.26 -0.14 | 0.00 0.01 | -1.67 -1.67"]}, "curves_in_HSE06": {"columns": "x | Q in u½Å | the cell's energy in eV above its own minimum, of Fe_i(+1) | of Fe_i(0). Brackets mark a point that the curve leaves out, as one charge's electrons are changing their state there or before it, and a dash one that wasn't obtained.", "points": ["-0.68 | -3.50 | 2.633 | (3.479)", "-0.52 | -2.68 | 1.429 | (2.302)", "-0.36 | -1.85 | 0.627 | (1.504)", "-0.20 | -1.03 | 0.180 | (1.036)", "0.00 | 0.00 | 0.000 | (0.772)", "0.20 | 1.02 | 0.145 | (0.696)", "0.40 | 2.05 | 0.525 | (0.583)", "0.60 | 3.07 | 1.062 | 0.344", "0.80 | 4.09 | 1.705 | 0.101", "1.00 | 5.12 | 2.448 | 0.000", "1.24 | 6.36 | 3.585 | 0.182", "1.43 | 7.32 | 4.728 | 0.636", "1.62 | 8.27 | 6.111 | 1.421", "1.81 | 9.25 | (7.757) | 2.609"]}, "host_crystal": {"primitive_cell_Å": ["4.9192 0.0000 0.0000", "-2.4596 4.2602 0.0000", "0.0000 0.0000 5.4160"], "supercell_matrix": [[-2, 1, 0], [-2, -3, 0], [2, 1, 2]], "nearest_image_Å": 13, "means_over_directions_in_r²SCAN": {"optical_permittivity": 2.4, "static_permittivity": 4.5, "mean_longitudinal_optical_phonon_meV": 124}, "masses_of_one_band_and_valley_in_HSE06": {"electron": {"density_of_states": 0.49, "harmonic_mean": 0.49}, "hole": {"density_of_states": 4.2, "harmonic_mean": 3.0}}}, "notes_on_the_results": {"notes_with_values_in_HSE06_unless_they_name_another_method": ["This Fe_i(0) lies 0.42 eV above the lowest that was found at that charge, and so is metastable. The level between the two charges' lowest states is at 6.25 eV from the valence band's edge.", "In HSE06, HISS and r²SCAN the curves leave out one or more points at or between the minima, from where the energy or slope breaks from their trend, so barriers beyond that are less sure.", "In DD-r²SCAN the relaxation energy of Fe_i(0) is from a calculated point that the curves leave out, where the carrier has partly spread. The extended curve passes above it, at 1.44 eV, since the spreading lowers that point and the extension can overshoot, so the electron's barrier is rough.", "A level that involves a strongly relaxed state can depend on the cell. "]}, "run_times": ["HSE06 relaxation and search for lower electronic states in our DFT code, 4 runs (145 atoms): 31 to 53 s each on one H200.", "HSE06 in our DFT code: both charges' relaxations, the points of both curves, and the searches for lower electronic states (145 atoms): 239 s on one H200.", "HSE06 relaxation of the perfect supercell, and band edges in the primitive cell, in our DFT code (144 atoms): 15 s on one H200.", "HSE06 electron–phonon couplings with the band edges in our DFT code (145 atoms): 167 s on one H200.", "DD-r²SCAN in our DFT code: both charges' relaxations, the points of both curves, and the searches for lower electronic states (145 atoms): 475 s on one H200.", "DD-r²SCAN relaxation of the perfect supercell, and band edges in the primitive cell, in our DFT code (144 atoms): 14 s on one H200.", "HISS in our DFT code: both charges' relaxations, the points of both curves, and the searches for lower electronic states (145 atoms): 304 s on one H200.", "HISS relaxation of the perfect supercell, and band edges in the primitive cell, in our DFT code (144 atoms): 24 s on one H200.", "r²SCAN in our DFT code: both charges' relaxations, the points of both curves, and the searches for lower electronic states (145 atoms): 1,304 s on 32 vCPUs (Intel Xeon).", "r²SCAN relaxation of the perfect supercell, and band edges in the primitive cell, in our DFT code (144 atoms): 10 s on 32 vCPUs (AMD EPYC)."]}